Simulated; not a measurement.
{"formula": "Y4Mg3Fe2", "space_group": "P2/m", "property": "orbital make-up of the electronic states", "method": {"name": "r²SCAN, with Löwdin's projections of the states", "program": "our DFT code", "known_error": "In our tests on 61 crystals, our DFT code and VASP agreed within 0.05 eV on a centre and 1 point on a share nine times in ten, but another choice of orbitals often changes a share by 10 to 60% of itself, and typically moves a centre by 0.1 eV, or by 0.3 for an early metal's d and 0.7 for a metal's p."}, "notes": ["Our DFT code projects the states on free atoms' orbitals, made orthogonal by Löwdin's method, and our own script averages over energy, so counts and shares are approximate.", "A shell's centre is the mean energy of the middle 80% of its filled states, over all its element's atoms, and its marks are the means around their 10% and 90% points. Its count includes its share of the bonds, so a formally empty shell has one too.", "Energies are from the Fermi level, and states are counted down to −12 eV, or −17 for Y 4d. A shell may have gaps between its marks, so its centre is a mean and needn't be a level. Weight in a distant band can pull a mark far out, and the centre too.", "Densities of states are of both spins, and are converged to about 5%, except beside narrow peaks and in dips. Those at the Fermi level are averaged over about 0.1 eV, so beside a steep edge they take in its tail.", "The rest of the states lies in shells that aren't named, such as most elements' outer s, or in no orbital, as between the atoms. Most metals' empty p shells aren't projected on, so their neighbours' counts and shares take in part of that weight.", "The d shell of Y is wide enough to take in part of the neighbours' states, so its weight in the filled states and at the Fermi level can be too high.", "The remaining notes are on the crystal's structure and ground state.", "r²SCAN puts the magnetic metals Cr, Fe and Co too low in energy beside many of their compounds, so one that has been made can seem unstable, most of all where that element is among its competing phases.", "r²SCAN can give a metal moments that are too large, or that the real one lacks, and can choose the wrong order."], "values": {"filled_shells": {"Y 4d": {"electrons_per_atom": 2.4, "centre_eV": -1.42, "lower_mark_eV": -3.2, "upper_mark_eV": -0.3}, "Fe 3d": {"electrons_per_atom": 6.9, "centre_eV": -2.17, "lower_mark_eV": -3.6, "upper_mark_eV": -0.7}}, "states_at_the_fermi_level_per_eV_per_atom": 0.75, "mean_states_per_eV_per_atom_in_ranges_from_the_fermi_level": {"−1.5 to 0 eV": 0.9, "−0.3 to 0 eV": 0.73, "0 to 0.3 eV": 0.79, "0 to 1.5 eV": 0.8}, "shares_at_the_fermi_level_percent": {"Y 4d": 59, "Fe 3d": 13, "the rest": 28}, "states_at_the_fermi_level_per_eV_per_atom_of_its_element": {"Y 4d": 1.0, "Fe 3d": 0.42}}, "structure": {"cell": {"a": 7.581, "b": 3.79, "c": 8.232, "beta": 109.67}, "sites": [["Y", "2m", 0.0926, 0, 0.7248], ["Y", "2m", 0.3912, 0, 0.1859], ["Mg", "1b", 0, 0.5, 0], ["Mg", "2n", 0.2911, 0.5, 0.5037], ["Fe", "2n", 0.3602, 0.5, 0.9016]], "relaxed_in": "r²SCAN", "starting_structure": "a calculated one from the Open Quantum Materials Database"}, "ground_state": {"method": "r²SCAN", "program": "our DFT code", "energy_above_hull_meV_per_atom": 77, "magnetic_order": "ferromagnetic"}, "notes_on_the_results": {"notes": ["Within 1.5 eV of the Fermi level the density of states, per eV and atom and averaged over about 0.1 eV, is highest (1.08) at −0.75 eV. Within 1.5 eV of the Fermi level it is lowest (0.71) at +1.30 eV."]}, "run_times": {"this_property": ["Our DFT code, r²SCAN single point with density of states (9 atoms, 225 k-points, 1,377-point k-mesh for the density of states, spin-polarised): 79 s on 16 vCPUs (AMD EPYC)."]}}